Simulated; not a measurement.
{"material": "YCo2B2", "structure_type": "space group I4/mmm", "space_group": "I4/mmm (139)", "method": "Plane-wave PAW DFT, on a perfect, fully ordered crystal. r²SCAN, PBEsol and RPBE each relaxed it at 0 K within its space group, and searched its primitive cell for a lower electronic or magnetic state. Each keeps its own lattice. The main method is r²SCAN, whose lattice and moments any further method takes, with no such search. Spin–orbit coupling is left out unless it's named. Each film or square line is a flawless single crystal at 295 K, with the bulk's bands, and with walls that are assumed to scatter every electron diffusely. Grain boundaries, liners, surface states and confinement are left out, so the narrowest widths only show that model's limit. It's solved in the relaxation-time approximation, in which each state takes the transport time of the nearest patch of the Fermi surface in the bulk's full Boltzmann solution for scattering by phonons. A mean is over 192 evenly spread orientations, as for long grains in series.", "lab_check": "This model passed its lab check on elemental metals' films. With diffuse faces the main method differed from 16 measured rises in resistivity of thin single-crystal films, of 6 elemental metals and nearly all from one laboratory, by 39% on average (12 too low), where our limit for passing is 50%, and gave about half of the one magnet's. It differed from 12 less certain values by a factor of 1.5 on average. An earlier study of this model missed a stricter limit on more films. Lines are unchecked. No compound has a firm check.", "conventional_cell_by_method": {"r²SCAN": {"a_A": 3.5314, "c_A": 9.4233}, "PBEsol": {"a_A": 3.511, "c_A": 9.2806}, "RPBE": {"a_A": 3.5703, "c_A": 9.5142}}, "primitive_cell_in_r²SCAN": {"vectors_A": [[-1.7657, 1.7657, 4.7116], [1.7657, -1.7657, 4.7116], [1.7657, 1.7657, -4.7116]], "fractional_sites": [["Y", 0.0, 0.0, 0.0], ["Co", 0.75, 0.25, 0.5], ["Co", 0.25, 0.75, 0.5], ["B", 0.3451, 0.3451, 0.0], ["B", 0.6549, 0.6549, 0.0]]}, "largest_difference_from_a_fuller_solution_on_the_Cartesian_axes_at_5_to_20_nm_percent": {"r²SCAN": 0.9, "PBEsol": 1.1, "RPBE": 1.0, "r²SCAN with spin–orbit coupling": 0.9}, "widths_nm": [2, 3, 4, 5, 7, 10, 15, 20, 30, 50], "mean_resistivity_uohm_cm": {"r²SCAN": {"bulk": 12.8, "film": [47.1, 36.8, 31.2, 27.8, 23.7, 20.4, 17.8, 16.5, 15.2, 14.2], "line": [92.3, 65.9, 52.6, 44.6, 35.3, 28.3, 22.9, 20.2, 17.5, 15.5]}, "PBEsol": {"bulk": 12.1, "film": [45.6, 35.5, 30.1, 26.7, 22.7, 19.6, 17.0, 15.7, 14.4, 13.4], "line": [89.9, 64.1, 51.1, 43.2, 34.2, 27.3, 22.0, 19.3, 16.7, 14.7]}, "RPBE": {"bulk": 13.4, "film": [48.3, 37.8, 32.2, 28.6, 24.5, 21.2, 18.5, 17.2, 15.8, 14.8], "line": [93.9, 67.2, 53.7, 45.6, 36.2, 29.1, 23.6, 20.9, 18.2, 16.2]}, "r²SCAN with spin–orbit coupling": {"bulk": 12.9, "film": [47.3, 36.9, 31.4, 27.9, 23.8, 20.5, 17.9, 16.6, 15.3, 14.2], "line": [92.6, 66.1, 52.8, 44.7, 35.5, 28.5, 23.0, 20.3, 17.6, 15.6]}}, "least_and_most_of_the_orientations_tried_in_r²SCAN_uohm_cm": {"film": {"5 nm": [16.9, 37.5], "10 nm": [13.6, 26.1], "20 nm": [11.6, 20.1]}, "line": {"5 nm": [27.8, 57.2], "10 nm": [18.9, 35.4], "20 nm": [14.1, 24.6]}}, "by_top_face_in_r²SCAN_uohm_cm": {"(001), with the current along [100]": {"film": {"5 nm": 36.3, "10 nm": 26.0, "20 nm": 20.1}, "line": {"5 nm": 53.9, "10 nm": 33.6, "20 nm": 23.4}}, "(001), with the current at right angles to [100]": {"film": {"5 nm": 36.3, "10 nm": 26.0, "20 nm": 20.1}, "line": {"5 nm": 53.9, "10 nm": 33.6, "20 nm": 23.4}}, "(100), with the current along [010]": {"film": {"5 nm": 24.8, "10 nm": 20.0, "20 nm": 17.3}, "line": {"5 nm": 53.9, "10 nm": 33.6, "20 nm": 23.4}}, "(100), with the current at right angles to [010]": {"film": {"5 nm": 16.9, "10 nm": 13.6, "20 nm": 11.6}, "line": {"5 nm": 27.8, "10 nm": 18.9, "20 nm": 14.1}}, "(110), with the current along [1-10]": {"film": {"5 nm": 37.0, "10 nm": 25.6, "20 nm": 19.6}, "line": {"5 nm": 56.5, "10 nm": 35.4, "20 nm": 24.6}}, "(110), with the current at right angles to [1-10]": {"film": {"5 nm": 20.3, "10 nm": 15.0, "20 nm": 12.1}, "line": {"5 nm": 28.2, "10 nm": 19.2, "20 nm": 14.3}}, "(101), with the current along [010]": {"film": {"5 nm": 29.2, "10 nm": 21.9, "20 nm": 18.1}, "line": {"5 nm": 54.5, "10 nm": 34.0, "20 nm": 23.7}}, "(101), with the current at right angles to [010]": {"film": {"5 nm": 20.8, "10 nm": 15.4, "20 nm": 12.6}, "line": {"5 nm": 30.4, "10 nm": 20.2, "20 nm": 14.9}}, "(111), with the current along [1-10]": {"film": {"5 nm": 35.7, "10 nm": 24.9, "20 nm": 19.4}, "line": {"5 nm": 56.5, "10 nm": 35.4, "20 nm": 24.6}}, "(111), with the current at right angles to [1-10]": {"film": {"5 nm": 20.3, "10 nm": 15.0, "20 nm": 12.2}, "line": {"5 nm": 29.9, "10 nm": 20.0, "20 nm": 14.8}}}, "mean_resistivity_of_a_10_nm_line": {"range_across_methods_as_percent_of_their_mean": 6.3, "over_copper's_in_the_same_functional": {"r²SCAN": 3.49, "PBEsol": 3.41, "RPBE": 3.36, "r²SCAN with spin–orbit coupling": 3.5}}, "mean_resistivity_of_a_5_nm_line": {"range_across_methods_as_percent_of_their_mean": 5.2, "over_copper's_in_the_same_functional": {"r²SCAN": 3.07, "PBEsol": 3.01, "RPBE": 2.95, "r²SCAN with spin–orbit coupling": 3.08}}, "run_times": ["r²SCAN relaxation of the crystal, with a search for lower electronic states, in the DFT code (5 atoms): 476 s on 32 vCPUs (Intel Xeon).", "PBEsol relaxation of the crystal, with a search for lower electronic states, in the DFT code (5 atoms): 262 s on 32 vCPUs (Intel Xeon).", "RPBE relaxation of the crystal, with a search for lower electronic states, in the DFT code (5 atoms): 241 s on 32 vCPUs (AMD EPYC 9755).", "r²SCAN phonons and phonon-limited resistivity, in the DFT code (5 atoms): 1,025 s on 32 vCPUs (AMD EPYC).", "PBEsol phonons and phonon-limited resistivity, in the DFT code (5 atoms): 978 s on 32 vCPUs (Intel Xeon).", "RPBE phonons and phonon-limited resistivity, in the DFT code (5 atoms): 1,739 s on 32 vCPUs (AMD EPYC 9755).", "r²SCAN with spin–orbit coupling phonons and phonon-limited resistivity, in the DFT code (5 atoms): 12,650 s on 32 vCPUs (AMD EPYC)."]}